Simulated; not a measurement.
{"formula": "BiCu2AlSe4", "space_group": "I-42m", "property": "Seebeck coefficient against doping and temperature", "of": {"carriers": "electrons"}, "method": {"name": "Boltzmann equation at a constant relaxation time, on r²SCAN's bands with spin–orbit coupling and without rVV10", "program": "The DFT code and BoltzTraP2 26.3.1", "known_error": "In our tests on six undoped semimetals at 300 K, it had the wrong sign in four, and missed the measured coefficients by 9 to 177 μV/K. In later tests with the DFT code on ScAs and WSi₂, whose bands overlap by over 1 eV, it had the right signs, and missed their small coefficients by up to 7 μV/K. In our tests on 18 doped crystals with gaps under 1 eV in r²SCAN, it missed 76 measured coefficients by 24 μV/K in the median, and nine in ten by under 100."}, "notes": ["BoltzTraP2 interpolated the bands from 257 k-points that symmetry leaves distinct, and misses further points near the edges by about 2 meV.", "Each mass is that of one parabolic band with as many electrons and the same conductivity or Seebeck coefficient. Those are of the electrons alone, and count the undoped crystal's own among them.", "The values without an axis are for grains of all orientations side by side.", "While one sign of carrier conducts, the coefficient depends on how the relaxation time changes with energy, and not on its length. The second set of values has scattering in proportion to the density of states, which in doped crystals missed measurements by more, nearly always falling short, and sometimes had the wrong sign.", "Doping only moves the Fermi level in the static crystal's bands, which is crude at 10²¹ per cm³. Phonon drag and polarons are left out, and whether the crystal can be so doped or so heated isn't calculated.", "The remaining notes are on the crystal's structure and ground state.", "The ground state's two gaps alone don't show whether spin–orbit coupling has inverted the bands.", "r²SCAN+rVV10 puts Cu's and Ag's filled d levels too high, so such a compound's gap is typically 0.6 to 1.1 eV too narrow, and can close.", "With spin–orbit coupling a gap in r²SCAN+rVV10 is usually too narrow, unless the bands are inverted, so it needn't be nearer the real one than the gap without."], "caution": "Some of these results are doubtful; see the notes after them.", "values": {"net_doping_per_cm3": [1e+18, 1e+19, 1e+20, 1e+21], "seebeck_coefficient_microvolt_per_K": {"300 K": [63, -181, -111, -29], "600 K": [60, 29, -131, -61], "900 K": [23, 13, -71, -85]}, "seebeck_coefficient_with_scattering_by_density_of_states_microvolt_per_K": {"300 K": [-141, -232, -95, -8], "600 K": [-120, -131, -134, -15], "900 K": [-116, -117, -124, -28]}, "seebeck_coefficient_by_axis_microvolt_per_K": {"a": {"300 K": [99, -166, -116, -31], "600 K": [76, 45, -132, -64], "900 K": [25, 15, -72, -88]}, "c": {"300 K": [-185, -245, -93, -7], "600 K": [-72, -90, -124, -22], "900 K": [5, -3, -60, -36]}}, "conductivity_over_relaxation_time_1e18_per_ohm_m_s": {"300 K": [0.26, 0.38, 2.9, 32], "600 K": [2.2, 2.1, 3.5, 31], "900 K": [5.3, 5.3, 5.9, 29]}, "conductivity_over_relaxation_time_by_axis_1e18_per_ohm_m_s": {"a": {"300 K": [0.34, 0.47, 3.6, 46], "600 K": [2.9, 2.9, 4.4, 44], "900 K": [7.2, 7.2, 7.9, 42]}, "c": {"300 K": [0.1, 0.21, 1.6, 5.7], "600 K": [0.7, 0.74, 1.5, 5.6], "900 K": [1.6, 1.7, 2.0, 5.4]}}, "undoped_seebeck_coefficient_microvolt_per_K": {"300 K": 106, "600 K": 63, "900 K": 24}, "undoped_seebeck_coefficient_with_scattering_by_density_of_states_microvolt_per_K": {"300 K": -110, "600 K": -118, "900 K": -115}, "undoped_seebeck_coefficient_by_axis_microvolt_per_K": {"a": {"300 K": 141, "600 K": 79, "900 K": 26}, "c": {"300 K": -159, "600 K": -69, "900 K": 6}}, "undoped_conductivity_over_relaxation_time_1e18_per_ohm_m_s": {"300 K": 0.26, "600 K": 2.2, "900 K": 5.3}, "undoped_conductivity_over_relaxation_time_by_axis_1e18_per_ohm_m_s": {"a": {"300 K": 0.35, "600 K": 2.9, "900 K": 7.2}, "c": {"300 K": 0.093, "600 K": 0.7, "900 K": 1.6}}, "undoped_carriers_of_each_sign_per_cm3": {"300 K": 3.7e+18, "600 K": 3.5e+19, "900 K": 9.7e+19}, "fermi_level_above_the_conduction_band_bottom_eV": {"300 K": [-0.05, -0.03, 0.06, 0.38], "600 K": [-0.03, -0.03, 0.04, 0.37], "900 K": [-0.01, 0.0, 0.04, 0.34]}, "conductivity_mass_in_electron_masses": {"300 K": [0.93, 0.94, 0.96, 0.87], "600 K": [0.95, 0.95, 0.95, 0.9], "900 K": [0.94, 0.94, 0.94, 0.96]}, "seebeck_mass_in_electron_masses": {"300 K": [1.0, 0.99, 0.89, 0.98], "600 K": [0.92, 0.92, 0.92, 1.0], "900 K": [0.95, 0.95, 0.96, 1.0]}, "highest_power_factor_over_relaxation_time_1e10_W_per_m_K2_s": {"300 K": 3.8, "600 K": 13, "900 K": 22}, "doping_at_that_power_factor_per_cm3": {"300 K": 6e+19, "600 K": 6e+20, "900 K": 7e+20}, "seebeck_coefficient_at_that_power_factor_microvolt_per_K": {"300 K": -142, "600 K": -83, "900 K": -102}, "with_a_coefficient_of_at_least_100_microvolt_per_K": {"highest_power_factor_over_relaxation_time_1e10_W_per_m_K2_s": {"600 K": 12}, "doping_at_that_power_factor_per_cm3": {"600 K": 4e+20}, "seebeck_coefficient_at_that_power_factor_microvolt_per_K": {"600 K": -102}}, "gap_of_these_bands_eV": 0.14}, "structure": {"cell": {"a": 5.896, "c": 11.106}, "sites": [["Bi", "2a", 0, 0, 0], ["Cu", "4d", 0, 0.5, 0.25], ["Al", "2b", 0, 0, 0.5], ["Se", "8i", 0.2176, 0.2176, 0.359]], "relaxed_in": "r²SCAN+rVV10", "starting_structure": "a calculated one from the Alexandria database"}, "ground_state": {"method": "r²SCAN+rVV10", "program": "dft", "energy_above_hull_meV_per_atom": 87, "magnetic_order": "none"}, "notes_on_the_results": {"notes": ["The undoped crystal's own electrons and holes change the coefficient by 10 μV/K or more up to 10¹⁹ per cm³ at 300 K, up to 10²⁰ at 600 K and up to 10²⁰ at 900 K, and the second set's often at heavier doping and lower temperature too. Those values, of which some even have their sign reversed, hang on the gap, and on giving electrons and holes the same relaxation time. r²SCAN usually makes a gap too narrow. HSE06 gives these bands a gap of 0.38 eV.", "The bands have a gap of 0.14 eV, against a gap of 0.41 eV without spin–orbit coupling. A narrow gap or an overlap can change much with the method, and these results with it.", "Within 0.3 eV of their bottom, the conduction bands have minima at a point near k = (0.07, 0.07, 1) (one valley, in one spin–orbit branch). Here k is in the reciprocal axes of the conventional cell. Valleys with a barrier of under 15 meV between them count as one. Where the coupling parts the spins, a valley that is named for a point may lie beside it.", "The undoped values hang on the gap, and the coefficient above all on the assumption that electrons and holes have the same relaxation time. At 300, 600 and 900 K the two sets disagree even in its sign, so the bands alone don't settle it.", "The highest power factor is sought among the dopings of 10¹⁷ to 10²¹ per cm³ that give the coefficient the carriers' own sign, and leave the Fermi level within 0.5 eV of the gap. At 600 K its coefficient is under 100 μV/K in size, so the carriers' own conduction of heat would leave a poor thermoelectric."]}, "run_times": {"this_property": ["r²SCAN single point, 2 runs (8 atoms): 10 s (75 k-points) and 14 s (200 k-points) on 4 vCPUs (AMD EPYC).", "r²SCAN single point with band energies, 2 runs (8 atoms, 147 k-points): 9 s (bands at 11 k-points) and 25 s (bands at 70 k-points) on 4 vCPUs (AMD EPYC).", "r²SCAN+SOC single point with band energies, 4 runs (8 atoms, 5×5×5 k-mesh): from 20 s (bands at 27 k-points) to 54 s (bands at 128 k-points) on 16 vCPUs (Intel Xeon), summing to 2.4 min.", "BoltzTraP2, band interpolation and Boltzmann transport (8 atoms, 14 bands, 257 irreducible k-points): 7 s on 4 vCPUs (AMD EPYC).", "BoltzTraP2, band interpolation and search for valleys (8 atoms, 14 bands, 257 irreducible k-points): 6 s on 4 vCPUs (AMD EPYC).", "Together these used 42 vCPU-minutes."]}}